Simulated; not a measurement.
{"formula": "Sr5In5Sn", "space_group": "P-6m2", "property": "Mössbauer parameters", "of": {"nucleus": "119Sn"}, "method": {"name": "r²SCAN", "program": "dft", "known_error": "In our tests its isomer shifts missed 27 measured ones by 0.12 mm/s on average, and its splittings were typically a quarter off, and too large for tin(II)."}, "notes": ["The parameters are for atoms at rest. Velocities are for the γ ray of 23.87 keV. The splitting has the sign of eQVzz, for the excited level's tabulated quadrupole moment Q of −132 mb (Stone, IAEA, INDC(NDS)-0833, 2021).", "The isomer shift is against CaSnO₃ or SnO₂, from the density at the nucleus by a straight line that is fitted to the measured shifts of 27 sites. How well it ranks similar crystals hasn't been tested.", "Spin–orbit coupling is left out, which can move the gradients at and beside In and Sn. In our tests it moved some heavy elements' by next to nothing, and Bi's in Bi₂Se₃ by over half."], "values": {"sites": {"Sn": {"isomer_shift_mm_per_s": 2.0, "quadrupole_splitting_mm_per_s": null}}}, "structure": {"cell": {"a": 6.077, "c": 11.267}, "sites": [["Sr", "1a", 0, 0, 0], ["Sr", "2h", "1/3", "2/3", 0.3213], ["Sr", "2i", "2/3", "1/3", 0.1889], ["In", "2g", 0, 0, 0.2883], ["In", "3k", 0.8276, 0.1724, 0.5], ["Sn", "1c", "1/3", "2/3", 0]], "relaxed_in": "r²SCAN", "starting_structure": "a guess, made by putting other elements into a structure that a learned potential had relaxed, and scaling its cell"}, "ground_state": {"method": "r²SCAN", "program": "dft", "energy_above_hull_meV_per_atom": 87, "magnetic_order": "none"}, "notes_on_the_results": {"notes": ["At Sn the calculation gives a quadrupole splitting of 0.00 mm/s, from Vzz = −0.047 along c (towards a neighbouring Sr) and η = 0 (a coarser mesh of k-points changes it by 0.01 mm/s), with Vzz in 10²¹ V/m². The mesh changes the quadrupole splitting by more than its size, so it isn't given as a value.", "By Löwdin's projections, Sn's valence shell holds 1.41 s and 3.15 p electrons, of which the p orbital along the axis of Vzz holds 1.03 electrons, and the two across it 1.06 each on average. These counts move charge from anions to cations, so they compare only between sites with like neighbours, and to about 0.03 electron. In our tests an imbalance of under 0.2 electron followed the gradient poorly. In a few test crystals an s electron was worth about +3.6 mm/s of shift, and a p electron −0.4."]}, "run_times": {"this_property": ["r²SCAN single point with electric field gradients (11 atoms, 726 k-points): 17 s on 16 vCPUs (AMD EPYC).", "r²SCAN single point with electric field gradients (11 atoms, 320 k-points): 31 s on 4 vCPUs (AMD EPYC).", "r²SCAN single point (11 atoms, 320 k-points): 42 s on 4 vCPUs (AMD EPYC).", "Together these used 9.4 vCPU-minutes."]}}